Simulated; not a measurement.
{"formula": "MnPt9Cu2", "space_group": "P4/mmm", "property": "magnetic ground state among collinear orders", "method": {"name": "r²SCAN", "program": "dft", "known_error": "On metals of V to Ni other than oxides and halides in our tests, it told rightly whether a magnet has a net moment or is an antiferromagnet in 82 of 96, made strong magnets' net moments 14% too large on average, and gave moments to 13 of 22 that have no magnetic order. Its competing phases and elements may have used any of our builds. Put on one zero, their energies agreed within 0.13 meV per atom in nine of ten, but about one magnetic run in fifty ended in another state."}, "notes": ["The moments are spins alone, and a site's is that within a sphere whose radius is about 0.4 of its atom's shortest bond.", "A label such as Pt1 counts that element's sites, in the structure's order.", "The values with spin–orbit coupling rest on a further run, with no atom moved and the spins started along c. All the others leave it out.", "Plain r²SCAN's moments in the antiferromagnetic metals that we tested were about right where the measured ones are large, but 1 to 2 μB too high where those are about 2 μB or less. Plain r²SCAN also gives moments, small or large, to many metals that have no magnetic order."], "caution": "Some of these results are doubtful; see the notes after them.", "structure": {"cell": {"a": 3.882, "c": 11.63}, "sites": [["Mn", "1a", 0, 0, 0], ["Pt", "1c", 0.5, 0.5, 0], ["Pt", "2e", 0, 0.5, 0.5], ["Pt", "2h", 0.5, 0.5, 0.3343], ["Pt", "4i", 0, 0.5, 0.169], ["Cu", "2g", 0, 0, 0.3359]], "relaxed_in": "r²SCAN", "starting_structure": "a calculated one from the Alexandria database"}, "values": {"magnetic_order": "antiferromagnetic", "kind_of_order_is_decided_in_this_method": true, "net_moment_μB_per_formula_unit": 0.0, "site_moments_μB": {"Mn": [4.08, -4.08], "Pt1": [0.17, -0.17], "Pt3": [0.07, -0.07], "Pt4": [0.13, -0.13]}, "with_spin_orbit": {"sizes_of_spin_moments_μB": {"Mn": 4.05, "Pt": {"from": 0.0, "to": 0.15}}}, "without_it_on_the_same_k_points": {"sizes_of_spin_moments_μB": {"Mn": 4.07, "Pt": {"from": 0.0, "to": 0.17}}}, "list_of_orders": [{"order": "the ground state's order (spins opposed in none of the Mn–Mn pairs at 3.88 Å and all at 11.66 Å)", "energy_meV_per_magnetic_atom": -12.2}, {"order": "spins opposed in half of the Mn–Mn pairs at 3.88 Å and all at 11.66 Å", "energy_meV_per_magnetic_atom": -6.0}, {"order": "spins opposed in half of the Mn–Mn pairs at 3.88 Å and none at 11.66 Å", "energy_meV_per_magnetic_atom": -3.7}, {"order": "parallel spins", "energy_meV_per_magnetic_atom": 0}, {"order": "spins opposed in all of the Mn–Mn pairs at 3.88 Å and all at 11.66 Å", "energy_meV_per_magnetic_atom": 68}]}, "ground_state": {"method": "r²SCAN", "program": "dft", "energy_above_hull_meV_per_atom": 3}, "notes_on_the_results": {"notes": ["By their coarse meshes of k-points, the list's energies can be several meV off.", "Spins are parallel out to 10.98 Å, and opposed in all of the Mn–Mn pairs at 11.63 Å and in none at 11.65 Å. The spins form alternating (001) layers, 11.6 Å apart.", "This is the lowest state found from six collinear starts. The list's distances and energies, per Mn, are from rougher runs with fewer k-points, on the structure relaxed from parallel spins. With the two compared states relaxed and with the full k-points, this state lies 8.3 meV per Mn below parallel spins. The list leaves out further states, from +69 up."]}}